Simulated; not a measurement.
{"formula": "Sc2MnFe2", "space_group": "Pmmn", "property": "electric field gradients and quadrupole couplings", "method": {"name": "r²SCAN", "program": "dft", "known_error": "In our tests on 74 crystals, none a known magnet or with a U, 83 quadrupole couplings lay typically 10% from the measured ones, but small ones can be far off, and in four salts with nearly degenerate d orbitals Fe's Mössbauer splittings were mostly 1.6 to 3 times too large."}, "notes": ["The gradients are for atoms at rest. Vzz is the tensor's principal value of largest size. A coupling is the size of eQVzz/h, for the isotope's tabulated quadrupole moment Q (Stone, IAEA, INDC(NDS)-0833, 2021).", "The gradients are those of the magnetic state, whose order, uneven filling of the orbitals or slight distortion can give a site a gradient or an asymmetry that the structure's symmetry forbids. Where it makes a site's atoms differ, the largest is given. An NQR line leaves out the hyperfine field of that order, which would split it.", "The remaining notes are on the crystal's structure and ground state.", "r²SCAN puts the magnetic metals Cr, Fe and Co too low in energy beside many of their compounds, so one that has been made can seem unstable, most of all where that element is among its competing phases.", "A non-collinear magnetic order, of which none was calculated, may be lower.", "r²SCAN can give a metal moments that are too large, or that the real one lacks, and can choose the wrong order."], "caution": "Some of these results are doubtful; see the notes after them.", "structure": {"origin_choice": 2, "cell": {"a": 5.094, "b": 8.028, "c": 4.105}, "sites": [["Sc", "4e", 0.25, 0.5507, 0.2241], ["Mn", "2a", 0.25, 0.25, 0.7775], ["Fe", "4f", 0.5123, 0.25, 0.2732]], "relaxed_in": "r²SCAN", "starting_structure": "a guess, made by putting other elements into a known structure and scaling its cell"}, "values": {"sites": {"Sc": {"Vzz_1e21_V_per_m2": -2.97, "asymmetry": 0.22, "Vzz_axis": "along b", "isotope": "45Sc", "quadrupole_coupling_size_MHz": 15.8, "highest_NQR_line_MHz": 3.36}, "Mn": {"Vzz_1e21_V_per_m2": 4.39, "asymmetry": 0.52, "isotope": "55Mn", "quadrupole_coupling_size_MHz": 35.1, "highest_NQR_line_MHz": 10.0}, "Fe": {"Vzz_1e21_V_per_m2": -5.68, "asymmetry": 0.56}}}, "ground_state": {"method": "r²SCAN", "program": "dft", "energy_above_hull_meV_per_atom": 162, "magnetic_order": "antiferromagnetic"}, "notes_on_the_results": {"notes": ["At Mn and Fe, a coarser mesh of k-points may change the gradient by up to a quarter, or by 0.04 × 10²¹ V/m² where it is small.", "The remaining notes are on the crystal's structure and ground state.", "The crystal's relaxation began in space group Immm with 5 atoms in the primitive cell, and didn't keep that symmetry.", "Against the structure on which the magnetic orders were first compared, the lowest one's relaxation strains the crystal by up to 3.4% and shifts atoms by up to 0.12 Å."]}, "run_times": {"this_property": ["r²SCAN single point with electric field gradients, 2 runs (20 atoms, spin-polarised): 47 s (240 k-points) and 90 s (576 k-points) on 16 vCPUs (AMD EPYC)."]}}